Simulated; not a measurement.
{"formula": "PdPt2", "space_group": "I4/mmm", "property": "surface energy and work function", "of": {"face": "(1 0 1)", "terminations": ["Pt, with Pt at 0.90 Å beneath it as cut", "Pd, with Pt at 0.90 Å beneath it as cut"]}, "method": {"name": "r²SCAN on a slab", "program": "dft", "known_error": "In our r²SCAN tests on four faces of Fe and Ni, work functions were 0.25 to 1.0 eV too low, and Fe's mean surface energy matched measurement; other magnets' are untested."}, "notes": ["The slab was started in the crystal's magnetic order, and no other was tried at the face.", "The surface stress is rough: in our test on one face of a metal, it went from 0.8 to 1.9 N/m with the mesh and the thickness.", "The moments are sizes, for each element's outermost atoms, however deep those lie. Each is within a sphere whose radius is about 0.4 of its atom's shortest bond, so a change in that bond at the face changes the value by that alone.", "The slab's two sides differ, so its energy and stress are their means, and any pair of numbers is in the order of the terminations.", "The slab is bare and stoichiometric. A learned potential (PET-OMat) chose its cut and starting positions, from which r²SCAN relaxed it, with its middle held. A reconstruction may have been missed, and no other thickness was tried.", "The values leave out spin–orbit coupling.", "The remaining notes are on the crystal's structure and ground state.", "Another structure of this formula, one from our own calculations in space group P-1, lies 12 meV per atom below the crystal."], "caution": "The crystal's structure or ground state is in some doubt; see the notes after the results.", "structure": {"cell": {"a": 2.773, "c": 11.834}, "sites": [["Pd", "2a", 0, 0, 0], ["Pt", "4e", 0, 0, 0.3337]], "relaxed_in": "r²SCAN", "starting_structure": "a calculated one from the Alexandria database", "slab": {"atoms": 24, "thickness_A": 10.8, "surface_cell": {"a": 2.77, "b": 12.15, "gamma": 90.0}}}, "values": {"mean_surface_energy_J_per_m2": 1.89, "work_function_eV": [5.26, 4.97], "mean_tensile_surface_stress_averaged_over_directions_N_per_m": 2.1, "outer_atoms_move_out_from_slab_middle_A": [{"Pt": -0.19}, {"Pd": -0.1}], "moment_within_spheres_of_topmost_atoms_μB": [{"Pt": 0.17, "Pd": 0.17}, {"Pt": 0.18, "Pd": 0.21}], "their_moment_within_spheres_in_the_crystal_μB": [{"Pt": 0.36, "Pd": 0.36}, {"Pt": 0.36, "Pd": 0.36}]}, "ground_state": {"method": "r²SCAN", "program": "dft", "energy_above_hull_meV_per_atom": 14, "magnetic_order": "ferromagnetic"}, "notes_on_the_results": {"notes": ["The cut breaks 23.7 Pd–Pt (2.78 Å), 23.7 Pt–Pt (2.77 to 2.79 Å) and 5.9 Pd–Pd (2.77 Å) bonds per nm², for the two new faces together.", "Another cut of this face gives 1.87 J/m².", "The remaining notes are on the crystal's structure and ground state.", "DFT often gives a metal weak moments that the real one lacks, so this one's may not be real.", "The moments vanish in a run with spin–orbit coupling, so the magnetic order that is given may exist only without it."]}, "run_times": {"this_property": ["The learned potential PET-OMat, first guess at the structure, which DFT may not use (6 atoms): 8 s on 4 vCPUs (AMD EPYC).", "The learned potential PET-OMat, screening and relaxations of candidate slabs, 3 runs (at most 96 atoms): from 15 s (1 face) to 2.7 min (13 faces) on 16 vCPUs, summing to 3.6 min.", "r²SCAN relaxation in a fixed cell, 5 runs (spin-polarised, cell with vacuum, 4 steps): from 21 s (12 atoms, 91 k-points) to 81 s (24 atoms, 39 k-points) on 16 vCPUs (AMD EPYC), summing to 5.1 min.", "r²SCAN relaxation in a fixed cell, 2 runs (6 atoms, 169 k-points, spin-polarised, cell with vacuum, 3 steps): 32 to 34 s each on 4 vCPUs (AMD EPYC).", "r²SCAN single point, 12 runs: from 16 s (6 atoms, 2,400 k-points, spin-polarised) to 2.5 min (24 atoms, 100 k-points, spin-polarised, cell with vacuum) on 16 vCPUs, summing to 9.8 min.", "r²SCAN single point, 2 runs (6 atoms): 47 s (400 k-points, spin-polarised, cell with vacuum) and 50 s (2,500 k-points) on 4 vCPUs (AMD EPYC).", "Together these used 5.1 vCPU-hours.", "These runs were for 5 cuts of its faces together."]}}